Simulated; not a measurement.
{"formula": "SrTiTeO6", "space_group": "P312", "property": "Seebeck coefficient against doping and temperature", "of": {"carriers": "holes"}, "method": {"name": "Boltzmann equation at a constant relaxation time, on r²SCAN's bands with spin–orbit coupling", "program": "The DFT code and BoltzTraP2 26.3.1", "known_error": "In our only tests with gaps over 1 eV in r²SCAN, on three oxides and TiCoSb, whose gaps reach 2.2 eV, it fell short of all 14 measured coefficients, typically by a third."}, "notes": ["BoltzTraP2 interpolated the bands from 56 k-points that symmetry leaves distinct, and misses further points near the edges by about 2 meV.", "Each mass is that of one parabolic band with as many holes and the same conductivity or Seebeck coefficient.", "The values without an axis are for grains of all orientations side by side.", "While one sign of carrier conducts, the coefficient depends on how the relaxation time changes with energy, and not on its length. The second set of values has scattering in proportion to the density of states, which in doped crystals missed measurements by more, nearly always falling short, and sometimes had the wrong sign.", "Doping only moves the Fermi level in the static crystal's bands, which is crude at 10²¹ per cm³. Phonon drag and polarons are left out, and whether the crystal can be so doped or so heated isn't calculated.", "The remaining notes are on the crystal's structure and ground state.", "In a wide-gap oxide of Ti, V, Nb, Ta, Mo or W, the gap in r²SCAN is typically 0 to 15% below the measured edge of absorption, by our tests."], "caution": "Some of these results are doubtful; see the notes after them.", "structure": {"cell": {"a": 5.198, "c": 5.355}, "sites": [["Sr", "1a", 0, 0, 0], ["Ti", "1d", "1/3", "2/3", 0.5], ["Te", "1f", "2/3", "1/3", 0.5], ["O", "6l", 0.3852, 0.006, 0.7019]], "relaxed_in": "r²SCAN", "starting_structure": "a calculated one, made by putting other elements into a structure from the Materials Project or the Crystallography Open Database and relaxing it with the learned potential PET-OMat"}, "values": {"net_doping_per_cm3": [1e+18, 1e+19, 1e+20, 1e+21], "seebeck_coefficient_microvolt_per_K": {"300 K": [785, 587, 388, 187], "600 K": [826, 628, 429, 229], "900 K": [859, 660, 462, 264]}, "seebeck_coefficient_with_scattering_by_density_of_states_microvolt_per_K": {"300 K": [778, 580, 381, 180], "600 K": [816, 618, 419, 219], "900 K": [847, 649, 450, 251]}, "seebeck_coefficient_by_axis_microvolt_per_K": {"a": {"300 K": [793, 595, 396, 196], "600 K": [840, 641, 443, 244], "900 K": [878, 680, 481, 284]}, "c": {"300 K": [778, 580, 381, 180], "600 K": [812, 614, 415, 214], "900 K": [836, 638, 440, 239]}}, "conductivity_over_relaxation_time_1e18_per_ohm_m_s": {"300 K": [0.0042, 0.042, 0.42, 4.0], "600 K": [0.0031, 0.031, 0.31, 2.9], "900 K": [0.0024, 0.024, 0.24, 2.3]}, "conductivity_over_relaxation_time_by_axis_1e18_per_ohm_m_s": {"a": {"300 K": [0.0029, 0.029, 0.29, 2.8], "600 K": [0.0023, 0.023, 0.23, 2.2], "900 K": [0.0019, 0.019, 0.19, 1.8]}, "c": {"300 K": [0.0069, 0.069, 0.68, 6.5], "600 K": [0.0047, 0.047, 0.47, 4.4], "900 K": [0.0033, 0.033, 0.33, 3.1]}}, "fermi_level_below_the_valence_band_top_eV": {"300 K": [-0.19, -0.13, -0.07, 0.0], "600 K": [-0.42, -0.3, -0.18, -0.05], "900 K": [-0.66, -0.48, -0.3, -0.12]}, "conductivity_mass_in_electron_masses": {"300 K": [6.7, 6.7, 6.7, 7.0], "600 K": [9.1, 9.1, 9.1, 9.6], "900 K": [12, 12, 12, 12]}, "seebeck_mass_in_electron_masses": {"300 K": [9.6, 9.6, 9.5, 8.6], "600 K": [6.6, 6.6, 6.5, 6.1], "900 K": [5.6, 5.6, 5.6, 5.4]}, "highest_power_factor_over_relaxation_time_1e10_W_per_m_K2_s": {"300 K": 14, "600 K": 15, "900 K": 16}, "doping_at_that_power_factor_per_cm3": {"300 K": 1e+21, "600 K": 1e+21, "900 K": 1e+21}, "seebeck_coefficient_at_that_power_factor_microvolt_per_K": {"300 K": 187, "600 K": 229, "900 K": 264}, "gap_of_these_bands_eV": 3.1}, "ground_state": {"method": "r²SCAN", "program": "dft", "energy_above_hull_meV_per_atom": 0, "magnetic_order": "none"}, "notes_on_the_results": {"notes": ["The holes are so heavy that they may hop rather than move in bands, which the calculation assumes.", "The bands have a gap of 3.10 eV, against a gap of 3.09 eV without spin–orbit coupling.", "Within 0.3 eV of their top, the valence bands have maxima at M (one valley), at A (one valley, shared by 2 bands, 0.14 eV lower), at Γ (one valley, 0.24 eV lower) and at a point near k = (0.67, −0.33, 0.18) (2 valleys, 0.26 eV lower). Here k is in the reciprocal axes of the conventional cell. Valleys with a barrier of under 15 meV between them count as one.", "The highest power factor is sought among the dopings of 10¹⁷ to 10²¹ per cm³ that give the coefficient the carriers' own sign, and leave the Fermi level within 0.5 eV of the gap. At 300, 600 and 900 K it is still rising at one of those limits."]}, "run_times": {"this_property": ["r²SCAN+SOC single point with band energies, 2 runs (9 atoms, 81 k-points): 8 s (bands at 44 k-points) and 8 s (bands at 52 k-points) on 16 vCPUs (AMD EPYC).", "BoltzTraP2, band interpolation and Boltzmann transport (9 atoms, 20 bands, 56 irreducible k-points): 13 s on 4 vCPUs (Intel Xeon).", "BoltzTraP2, band interpolation and search for valleys (9 atoms, 20 bands, 56 irreducible k-points): 3 s on 4 vCPUs (Intel Xeon).", "Together these used 5.3 vCPU-minutes."]}}